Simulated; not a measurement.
{"formula": "AgAu3Ga2", "space_group": "C2/c", "property": "Bader charges", "method": {"name": "r²SCAN, with Bader's analysis of the density", "program": "our DFT code", "known_error": "In our tests on over 100 crystals, our DFT code's and VASP's mean charges of an element differed by 0.01 e in the median, and by about 0.3 e at most, in perchlorates, where our DFT code's match a calculation with all the electrons."}, "notes": ["Sites are numbered by element in the order of the structure's list, and are given only where an element's atoms differ by 0.05 e or more.", "A Bader charge is not an oxidation state: in a salt it's usually smaller, and in an alloy it also counts how the atoms share the space.", "Our own script averages the atoms' charges, and gives any maximum of the density on a bond between two like atoms of a non-metal or metalloid to those atoms.", "Electrons between the atoms, as in an electride, count as an atom's unless the density has a maximum there.", "The values leave out spin–orbit coupling."], "structure": {"cell": {"a": 9.466, "b": 10.201, "c": 5.039, "beta": 118.13}, "sites": [["Ag", "4e", 0, 0.071, 0.25], ["Au", "4e", 0, 0.7877, 0.25], ["Au", "8f", 0.1727, 0.4257, 0.663], ["Ga", "8f", 0.219, 0.3257, 0.2338]], "relaxed_in": "r²SCAN", "starting_structure": "a calculated one from the Alexandria database"}, "values": {"mean_charges_e": {"Ag": 0.17, "Au": -0.5, "Ga": 0.66}, "charges_of_unlike_sites_e": {"Au1": -0.64, "Au2": -0.43}, "mean_basin_volumes_Å3": {"Ag": 17.4, "Au": 21.1, "Ga": 13.2}}, "ground_state": {"method": "r²SCAN", "program": "our DFT code", "energy_above_hull_meV_per_atom": 74, "magnetic_order": "none"}, "run_times": {"this_property": ["Our DFT code, r²SCAN single point with Bader charges (12 atoms, 486 k-points): 34 s on 16 vCPUs (Intel Xeon)."]}}